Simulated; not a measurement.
{"formula": "CoTi6N4", "space_group": "Cmcm", "property": "plasma frequency and Fermi velocity", "method": {"name": "r²SCAN", "program": "The DFT code and BoltzTraP2 26.3.1", "known_error": "In our tests on 28 metals, its plasma frequencies missed the measured ones by 13% in the median and were mostly too high, most of all in the magnets Fe and FeSn, at 1.7 and 2.6 times the measured."}, "notes": ["BoltzTraP2 interpolated the bands from 423 irreducible k-points. The sums over the Fermi surface are at 300 K, without spin–orbit coupling. The plasma frequency is Drude's, unscreened. All electrons are taken to have one mean free path λ, which isn't calculated. Correlations that make electrons heavier are left out.", "These are the figures of the magnetic order that is given, and can change much with that order.", "The remaining notes are on the crystal's structure and ground state.", "r²SCAN can give a metal moments that are too large, or that the real one lacks, and can choose the wrong order."], "caution": "The crystal's structure or ground state is in some doubt; see the notes after the results.", "structure": {"cell": {"a": 2.998, "b": 10.122, "c": 15.763}, "sites": [["Co", "4c", 0, 0.1624, 0.25], ["Ti", "4a", 0, 0, 0], ["Ti", "4c", 0, 0.8453, 0.25], ["Ti", "8f", 0, 0.2762, 0.0802], ["Ti", "8f", 0, 0.4586, 0.6537], ["N", "8f", 0, 0.0925, 0.6214], ["N", "8f", 0, 0.3626, 0.54]], "relaxed_in": "r²SCAN", "starting_structure": "a calculated one from the Alexandria database"}, "values": {"plasma_frequency_eV": 3.13, "rms_fermi_velocity_1e5_m_per_s": 2.93, "resistivity_times_mean_free_path_1e-16_ohm_m2": 16.0, "lowest_plasma_frequency_eV": 2.43, "highest_plasma_frequency_eV": 3.68, "resistivity_times_mean_free_path_along_best_axis_1e-16_ohm_m2": 11.8, "resistivity_times_mean_free_path_along_worst_axis_1e-16_ohm_m2": 24.9, "spin_polarisation_of_current_percent": 1}, "ground_state": {"method": "r²SCAN", "program": "dft", "energy_above_hull_meV_per_atom": 19, "magnetic_order": "ferromagnetic", "kind_of_order_is_decided_in_this_method": false}, "notes_on_the_results": {"notes": ["The plasma frequency is 3.68 eV along a, 3.16 along b and 2.43 along c, with a root mean square of 3.13.", "The resistivity times λ is 11.8 × 10⁻¹⁶ Ω m² along a, 16.0 along b and 24.9 along c, with a harmonic mean of 16.0.", "The mean plasma frequency is 2.23 eV for the majority spin and 2.20 eV for the minority spin, which add in squares. In these sums the two spins have 0.25 and 0.22 states per eV and atom, with root-mean-square velocities of 2.86 and 3.00 × 10⁵ m/s. With one relaxation time, the current's spin polarisation is 1%, in favour of the majority spin.", "The remaining notes are on the crystal's structure and ground state.", "The magnetic order is undecided, since the lowest states are too close to rank with confidence."]}, "run_times": {"this_property": ["r²SCAN single point with band energies, 5 runs (22 atoms, 432 k-points, spin-polarised): from 64 s (bands at 78 k-points) to 3.6 min (bands at 320 k-points) on 16 vCPUs, summing to 9.6 min.", "BoltzTraP2, band interpolation and Boltzmann transport, 3 runs (22 atoms): from 6 s (21 bands, 78 irreducible k-points) to 6 s (22 bands, 423 irreducible k-points) on 4 vCPUs (AMD EPYC), summing to 18 s.", "Together these used 2.6 vCPU-hours."]}}